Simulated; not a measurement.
{"formula": "MgHfO3", "space_group": "R3c", "property": "barrier to an ion's migration", "of": {"ion": "O", "charge": -2, "mechanism": "vacancy", "path": "the easiest that leads in all three directions"}, "method": {"name": "r²SCAN in a supercell, on paths from nudged elastic bands in the learned potential PET-MAD", "program": "The DFT code, with UPET 0.3.1 and ASE 3.30 for the paths", "known_error": "For doubly charged ions in crystals without moments we have compared only four barriers with measurements, which plain r²SCAN missed by 0.1 to 0.3 eV, three of them too low."}, "notes": ["The barrier is the least energy, above the lowest form of one isolated vacancy, at which the hops that were found join into one network in three directions. The energy to make the vacancy, its binding to other defects, and zero-point motion are left out.", "The supercell has 80 atoms and repeats every 10.5 Å, with the crystal's lattice held. The vacancy is made by removing O²⁻, against a uniform background charge, so no polaron goes with it.", "The potential's own figures come from structures that the learned potential PET-MAD relaxed and DFT didn't. The potential was trained on r²SCAN, and has no notion of charge.", "Within one search, any second potential only recalculates the energies, with no atom moved, and its figures aren't given here.", "The search follows a limited number of forms and hops, and can miss a lower path.", "Fixed settings of the search for hops, unless a run says otherwise: BFGS relaxes the defect's forms to 0.015 eV/Å or for 150 steps, whichever comes first. Each hop is first relaxed halfway along, in up to 5 of the roomiest ways past the atoms in between. Only hops that may bear on a barrier, and a few more, get a band, by one of those ways. Another way gets one only if its middle lies below that band's top, so a lower way can be missed. A band starts with 5 to 9 images between its ends, and has springs of 1 eV/Å² and the improved tangent. FIRE moves it to 0.3 eV/Å or for 25 steps, and then, with its top image climbing and looser limits for the others, to 0.04 eV/Å or for 80 steps. A band that passes a resting place is split there. A top image that hasn't settled is then moved on its own, by BFGS. A hop is given up if its ends relax to other places, if over 0.12 eV/Å is left on its top image, or if an atom jumps over 2.2 Å between images. In a larger cell BFGS relaxes each form and saddle to 0.01 eV/Å or for 110 steps, with a saddle kept from moving along its unstable mode, or along its band if none is found. It counts as lost there if its fastest atom's distance to one of its 4 nearest neighbours changes by over 0.3 Å. Any band still running 120 minutes into the search is stopped, and so is any relaxation at 180 minutes.", "Fixed settings of the denser bands in PET-MAD: up to 12 hops that still have no saddle, and may decide the easiest path or the barrier that was asked for, get such bands from two starts, and keep the lower. Those have 7 to 35 images between their ends, whatever number the run has set, and springs of 5 eV/Å². FIRE moves them whole for up to 250 steps, and only then do their top images climb, by BFGS. They are given up 220 minutes into the search, and in this potential the search's other two limits on time are 180 minutes longer than usual.", "Fixed settings of DFT's correction of a hop: it takes up to 10 quasi-Newton steps, which start from the potential's force constants and move no atom over 0.2 Å. They end once the next is predicted to change the energy by under 0.02 eV, or 0.06 after the last that is allowed, and that change is added. A saddle whose first forces reach 0.15 eV/Å (rms) is also tested by a step off it, if any step is left.", "The values leave out spin–orbit coupling.", "The remaining notes are on the crystal's structure and ground state.", "The gap in r²SCAN is typically 20 to 30% too narrow, by our tests."], "caution": "Some of these results are doubtful; see the notes after them.", "structure": {"cell": {"a": 5.262, "c": 14.206}, "sites": [["Mg", "6a", 0, 0, 0], ["Hf", "6a", 0, 0, 0.2106], ["O", "18b", 0.0345, 0.3618, 0.2739]], "relaxed_in": "r²SCAN", "starting_structure": "a calculated one, made by putting other elements into a structure from the Materials Project or the Crystallography Open Database and relaxing it with the learned potential PET-OMat"}, "values": {"barrier_in_all_three_directions_eV": 0.88, "hops_calculated_in_DFT": [{"between": "two O sites", "length_Å": 2.75, "direction": "along ⟨1 −1 0⟩", "saddle_above_the_lowest_form_eV": 0.68}, {"between": "two O sites", "length_Å": 2.98, "direction": "along ⟨201⟩", "saddle_above_the_lowest_form_eV": 0.88}, {"between": "two O sites", "length_Å": 3.02, "saddle_above_the_lowest_form_eV": 1.23}], "neighbours_of_the_moving_ion": {"at_the_limiting_saddle": "2 Hf at 2.04 to 2.36 Å and 2 Mg at 2.19 to 2.35 Å", "nearest_other_atom_there": "O at 2.61 Å", "nearest_Hf_there_had_they_not_moved": "1.90 to 2.45 Å", "nearest_Hf_when_it_is_on_its_lattice_site": "2 at 2.03 to 2.16 Å"}, "by_the_learned_potential_alone": {"barrier_in_all_three_directions_without_size_correction_eV": null, "energies_along_the_limiting_hop_without_size_correction_eV": [0.0, 0.64, 1.45, 2.07, 1.47, 0.51, 0.04], "limiting_hop_bows_by_Å": 0.5}}, "ground_state": {"method": "r²SCAN", "program": "dft", "energy_above_hull_meV_per_atom": 32, "magnetic_order": "none"}, "notes_on_the_results": {"notes": ["The barrier isn't corrected for the strain between the defect and its periodic copies, which is often worth 0.1 eV. The potential's correction, from a cell of 320 atoms (15.4 Å), wasn't applied, since the potential misses r²SCAN's energy for a form or saddle here by over 0.2 eV. With the larger cell's energies, the potential's own barrier would go from 2.07 to 1.16 eV. No elastic band was run there, and its forms and saddles were only relaxed again, so one of them may have turned into another. By a sum over point charges, the charge's interaction with its copies makes the barrier too high by about 0.5 eV divided by the static permittivity, which wasn't calculated.", "On the potential's vacancy and saddle, r²SCAN found forces of 0.89 eV/Å (rms). Relaxing them in r²SCAN moved atoms by up to 0.38 Å. That took 6 steps for the vacancy and 10 steps for the saddle.", "Of 7 candidate hops, the potential has a finished band for 6. With no correction for the cell's size, it has the limiting hop's top at 2.07 eV. The lowest hops that this calculation left to the potential are one of 3.15 Å in the ab plane, with its top at 2.92 eV; one of 2.87 Å, at 3.05 eV; one of 3.23 Å in the ab plane, at 3.29 eV. Those with no finished band include one of 4.15 Å, whose roughly relaxed middle lies at 5.58 eV.", "The easiest path takes 0.88 eV, by a calculation that rests partly on structures which only the potential relaxed.", "The potential's own barrier has no value, since the top of a hop that may decide the barrier changes from 2.07 to 0.86 eV between supercells of 80 and 320 atoms. Taken as they stand, its energies give 2.07 eV in this supercell."]}, "run_times": {"this_property": ["The learned potential PET-MAD, relaxations and nudged elastic bands for a vacancy's hops, then single points of the smaller cell in PET-OMat (79 atoms, at least 6 paths, minima and saddles relaxed again with 319 atoms): 11 min on 16 vCPUs (AMD EPYC).", "The learned potential PET-MAD, finite-difference Hessian to precondition DFT's steps, 4 runs (79 atoms): 76 to 82 s each on 4 vCPUs (AMD EPYC), summing to 5.3 min.", "r²SCAN single point, 30 runs (79 atoms, 1 k-point, charged cell): 15 to 78 s each on 4 vCPUs, summing to 15 min.", "Together these used 4.3 vCPU-hours."]}}